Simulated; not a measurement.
{"formula": "CrN", "space_group": "Pmmn", "property": "the optical frequencies, with the atoms that move in each", "method": {"name": "lattice dynamics at Γ, starting from the crystal as relaxed in revPBE", "program": "our DFT code", "run_in": "revPBE", "as_run": ["Our DFT code calculated the vibrations at Γ by perturbation theory in revPBE, for the relaxed crystal, in its magnetic order."], "in_general": "The harmonic frequencies at the zone centre of the primitive cell are calculated in the ground state's own method and magnetic order, for a metal or an insulator. They leave out the longitudinal shift, anharmonicity and the rest of the zone, so they can't show that a crystal is stable. Against 15 or more crystals' measurements, r²SCAN's and HSE06's highest frequency was typically 2 or 3% off, more if soft. Our DFT code gives the force constants, or VASP the forces on displaced atoms, from which our own scripts take them. The scripts impose the crystal's symmetry and the acoustic sum rule, and find the modes."}, "notes": ["Our DFT code calculated the vibrations at Γ by perturbation theory in revPBE, for the relaxed crystal, in its magnetic order."], "values": {"lowest_optical_vibration_at_Γ_in_cm⁻¹": 146, "highest_vibration_at_Γ_without_the_longitudinal_shift_in_cm⁻¹": 510}, "structure": {"origin_choice": 2, "cell": {"a": 3.011, "b": 4.123, "c": 2.879}, "sites": [["Cr", "2a", 0.25, 0.25, 0.2088], ["N", "2b", 0.25, 0.75, 0.2832]], "relaxed_in": "revPBE", "starting_structure": "a measured one from the Crystallography Open Database"}, "notes_on_the_results": {"notes": ["Optical vibrations at Γ in cm⁻¹, each with the element that has the largest share of its kinetic energy: 146 (79% N), 205 (100% Cr), 207 (95% Cr), 258 (98% Cr), 319 (79% N), 346 (100% N), 395 (79% N), 438 (95% N), 510 (98% N).", "Each element's frequency in cm⁻¹, if one of its atoms moved in every primitive cell, all in step, with the other atoms held, as a root mean square over sites and directions: Cr 192 and N 361. That leaves out the forces between an atom and its own copies, the nearest 2.9 Å away, so an atom that moved alone could be far faster. The root mean square of all the frequencies at Γ, with the three acoustic ones as zero, is 289 cm⁻¹."]}, "run_times": {"this_calculation": ["Our DFT code, revPBE DFPT Γ-point phonons with their ground state (8 atoms, 1,260 k-points, spin-polarised): 7.1 min on 16 vCPUs (Intel Xeon)."]}}